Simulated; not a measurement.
{"step": "cyclo[CCHCHCHCH]* → cyclo[CCCHCHCH]* + H*", "face": "NbSi₂(10-12)", "about": "Part of a network of reactions for the thermal atomic layer deposition of NbSi2 on itself. The slab was cut from the crystal at rev-vdW-DF2's lattice (a = 4.810, c = 6.607 Å), and is 7.6 Å thick, with its lowest 52% of atoms held and Si outermost. In rev-vdW-DF2 it had the lowest surface energy, by only 1 to 3%, of 24 endings of 6 low-index faces that aren't polar, each in its smallest cell, at chemical potentials midway between those of the film's equilibria with its two neighbouring solids. In rev-vdW-DF2's tests of this slab with Cl, CO and an adatom, a finer k-mesh than the energies' moved an energy of adsorption by up to 0.006 eV (0.5%), a wider cell (where the site was the same) by 0.01 eV (1.0%), and more held layers by 0.03 eV (2.5%), where the percentages are of those energies' mean size.", "method": "Plane-wave PAW DFT in our DFT code. rev-vdW-DF2 made the structures and vibrations, from starts that learned potentials proposed, and r²SCAN+rVV10, optB88-vdW and RPBE are single points on those structures. optB88-vdW is close kin to rev-vdW-DF2, so their agreement shows little, and RPBE has no dispersion, so it binds large fragments too weakly. A star marks what is adsorbed. Each fragment is alone in its cell on a clean face, where a film that grows is crowded and rough. Energies are electronic, with no zero-point energy unless they say so. The slab is Nb27Si60, with its lowest 45 atoms held, in a cell of 1.53 nm² by 25 Å, with a dipole correction. Its k-mesh is 2×2 shifted for structures and 3×3 shifted for energies, which are extrapolated from a Gaussian smearing of 0.2 eV. Each energy had a search for lower electronic states. rev-vdW-DF2's also tested for a magnet, and the other methods have spin only where it found one. Wavenumbers are with the slab held still, so by the reduced mass the stretch of a bond to one of its atoms is too low, by up to about half where that atom is much the lighter. Reactants and products are each at their lowest found, and apart, from runs that aren't among those timed here. Atoms count as bonded within 1.22 times the sum of their covalent radii plus 0.1 Å, and hollows of different stacking aren't told apart.", "search": "The learned potential PET-MAD began 18 scans and 40 guesses with the bonds half made, and refined the lowest, which it also tried at 24 other places. Another learned potential climbed from 32 copies of the lowest tops. DFT tried 4 of the lowest paths, and a lower one may exist. Moves between sites and conformers are taken to be faster than the step. One calculator jumped between all these structures, which is the likely cause of any warning on its trajectory's energy.", "known_errors": ["Against 15 barriers of small molecules on Ru, Rh, Ir and NiAl, derived from measurements (three are those of functionals that match molecular beams, one of them RPBE), the mean absolute error was 0.41 eV (46% of the mean size) in rev-vdW-DF2, 0.50 (55%) in r²SCAN+rVV10, 0.35 (39%) in optB88-vdW and 0.16 (18%) in RPBE. On average rev-vdW-DF2 put the 7 from the gas 0.56 eV (77%) too low, the 5 splittings on the surface 0.29 eV (31%) too low and the 3 recombinations 0.28 eV (22%) too high. In rev-vdW-DF2, 29 differences between them of over 0.2 eV (0.87 on average) were 58% off, and 86% had the right sign. So rev-vdW-DF2 missed our pass mark (0.2 eV and 25%, with differences under 50% off and 85% right in sign). RPBE met it. Trends between faces are barely tested. No measured case had a halogen, a precursor or a large ligand, or was on Mo or a silicide.", "A random 162 steps were searched again on PET-MAD alone, about three times as hard and from another seed. In rev-vdW-DF2 its top was over 0.1 eV lower (about 14% of a typical barrier) in 24, and that much higher in 11. Only 10 of the lower ones were converged saddles that lead to the products, and those were at most 0.5 eV lower.", "As a test of the program alone, VASP made r²SCAN+rVV10 single points on the same structures for 1099 steps of smaller fragments without spin. Its barriers differed from our DFT code's by a mean 0.004 eV (0.6% of their mean size), and by at most 0.03."], "outcome": "The top is a saddle that was converged on DFT's forces, with a negative curvature along its mode. DFT relaxations from its two sides gave the structures before and after it. Those could stop at 0.05 eV/Å, so either may be a shelf and no true minimum.", "top_above_the_reactants_eV": {"rev-vdW-DF2": 1.01, "r²SCAN+rVV10": 1.19, "optB88-vdW": 1.08, "RPBE": 1.09, "range": "0.18 eV, 16% of their mean size (0.18 eV without RPBE)"}, "reaction_energy_eV": {"rev-vdW-DF2": -0.41, "r²SCAN+rVV10": -0.51, "optB88-vdW": -0.38, "RPBE": -0.28, "range": "0.23 eV, 58% of their mean size (0.13 eV without RPBE)", "signs": "agree"}, "rates": {"about": "By transition-state theory, at kT/h over the highest in free energy of the top and the two sides, with no tunnelling, diffusion or count of equivalent paths. Where two fragments meet, a constant is per site, and is to be multiplied by both coverages. The adsorbate's atoms vibrate harmonically on a rigid slab, with imaginary modes and those under 50 cm⁻¹ raised to that, which understates the entropy of what is loosely bound.", "°C": [200, 300, 400], "forward": {"rev-vdW-DF2_zero_point_change_to_the_top_eV": -0.23, "rev-vdW-DF2_prefactor_over_the_top_at_300_°C_per_s": "9.4e+12", "log10_rate_constant_per_s": {"rev-vdW-DF2": [4.5, 6.0, 7.1], "r²SCAN+rVV10": [2.6, 4.5, 5.8], "optB88-vdW": [3.8, 5.4, 6.6], "RPBE": [3.6, 5.3, 6.6], "range": [1.9, 1.5, 1.3], "range_without_RPBE": [1.9, 1.5, 1.3]}}, "backward": {"rev-vdW-DF2_zero_point_change_to_the_top_eV": -0.11, "rev-vdW-DF2_prefactor_over_the_top_at_300_°C_per_s": "2.1e+13", "log10_rate_constant_per_s": {"rev-vdW-DF2": [-0.8, 1.8, 3.6], "r²SCAN+rVV10": [-3.7, -0.7, 1.5], "optB88-vdW": [-1.2, 1.4, 3.2], "RPBE": [-0.2, 2.2, 3.9], "range": [3.5, 2.9, 2.4], "range_without_RPBE": [2.9, 2.5, 2.1]}}}, "in_rev-vdW-DF2": {"apart": {"cyclo[CCHCHCHCH]*": "C to 1 Nb and 1 Si; C to 1 Nb (×4)", "cyclo[CCCHCHCH]*": "C to 1 Nb and 1 Si (×2); C to 1 Nb (×3)", "H*": "H to 1 Nb and 1 Si"}, "along_the_path": {"before": {"eV_against_the_top_on_the_structures_mesh": -0.3, "parting_C8–H9_Å": 1.14, "bonded": "C to 1 Nb and 1 Si; C to 1 Si; C to 2 Nb and 1 Si; H to 1 Nb"}, "top": {"eV_against_the_top_on_the_structures_mesh": 0.0, "parting_C8–H9_Å": 1.56, "bonded": "C to 1 Nb and 1 Si; C to 1 Si; C to 2 Nb and 1 Si; H to 1 Nb and 1 Si"}, "after": {"eV_against_the_top_on_the_structures_mesh": -0.16, "parting_C8–H9_Å": 2.24, "bonded": "C to 1 Nb and 1 Si; C to 1 Si; C to 2 Nb and 1 Si; H to 1 Nb and 1 Si"}}, "at_the_top": {"bonds_to_the_slab_Å": {"C1–Si(s)": [1.91], "C1–Nb(s)": [2.37], "C6–Si(s)": [1.98], "C8–Si(s)": [2.28], "C8–Nb(s)": [2.31, 2.4], "H9–Si(s)": [1.78], "H9–Nb(s)": [1.96]}, "own_bonds_Å": {"C1–C2": 1.47, "C2–H3": 1.09, "C2–C4": 1.36, "C4–H5": 1.09, "C4–C6": 1.47, "C6–H7": 1.1, "C1–C8": 1.46, "C6–C8": 1.52}, "bader_charge_e": -2.05, "bader_charges_e": {"C1": -0.83, "C2": -0.03, "H3": 0.04, "C4": -0.03, "H5": 0.05, "C6": -0.51, "H7": 0.05, "C8": -0.54, "H9": -0.24}, "work_function_eV": {"clean": 4.98, "with_it": 4.65}, "d_band_centre_of_the_bonded_atoms_when_clean_eV": 0.6, "largest_move_of_a_slab_atom_Å": 0.45, "wavenumbers_cm-1": "828i 121 192 267 291 319 364 598 605 728 775 807 823 850 894 942 997 1065 1086 1135 1189 1253 1319 1476 2981 3101 3124", "structure_Å": "C1 0.00 0.00 0.74; C2 0.26 -0.70 2.00; H3 1.19 -0.59 2.57; C4 -0.79 -1.49 2.36; H5 -0.85 -2.09 3.27; C6 -1.87 -1.37 1.37; H7 -2.89 -1.20 1.74; C8 -1.33 -0.41 0.32; H9 -1.99 0.97 -0.01; Nb(s) 0.28 -1.29 -1.23; Si(s) 1.04 1.20 -0.31; Si(s) -2.01 -2.51 -0.25; Nb(s) -2.68 -0.05 -1.53; Si(s) -1.85 2.59 -0.72"}}, "doubts": ["Some of these results are doubtful; see the notes after them."], "notes_on_the_results": {"doubts": ["cyclo[CCHCHCHCH]* moves an atom of the slab by 1.01 Å, so it doesn't simply lie on the face as that was cut.", "cyclo[CCCHCHCH]* moves an atom of the slab by 1.22 Å, so it doesn't simply lie on the face as that was cut."]}, "run_times": ["a search for a fragment's poses with the learned potential PET-MAD (96 atoms): 792 s on 16 vCPUs (AMD EPYC).", "a search for a step's saddles with the learned potential PET-MAD (96 atoms): 1,009 s on 16 vCPUs (AMD EPYC).", "rev-vdW-DF2 search for a saddle and its ends in our DFT code, with the learned potential PET-MAD choosing the steps, 2 runs (96 atoms): 582 to 1,119 s each on 16 vCPUs (Intel Xeon).", "rev-vdW-DF2 relaxation of a slab in our DFT code (87 atoms): 33 s on 16 vCPUs (AMD EPYC).", "rev-vdW-DF2 single point on a slab in our DFT code, with a search for lower electronic states, 3 runs (87 to 96 atoms): 16 to 260 s each on 16 vCPUs (AMD EPYC).", "r²SCAN+rVV10 single point on a slab in our DFT code, with a search for lower electronic states, 2 runs (87 to 96 atoms): 89 to 165 s each on 16 vCPUs (AMD EPYC).", "optB88-vdW single point on a slab in our DFT code, with a search for lower electronic states, 2 runs (87 to 96 atoms): 48 to 95 s each on 16 vCPUs (AMD EPYC).", "RPBE single point on a slab in our DFT code, with a search for lower electronic states, 2 runs (87 to 96 atoms): 24 to 149 s each on 16 vCPUs (AMD EPYC, Intel Xeon).", "searches for saddles and their ends with a learned potential, and not DFT (96 atoms): 33 s on one shared H100.", "rev-vdW-DF2 force constants of an adsorbate by finite differences in our DFT code, 2 runs (96 atoms): 416 to 1,950 s each on 16 vCPUs (AMD EPYC, Intel Xeon)."]}